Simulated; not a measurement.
{"material": "amorphous In₅₃Ge₂₂Zn₁₃Al₁₂ oxide", "nominal_atomic_percent": {"Al": 4.72, "Ge": 8.64, "In": 20.83, "O": 60.71, "Zn": 5.11}, "how_its_cells_were_made": "The learned potential PET-MAD-S 1.6 cooled 6 melts of about 99 atoms (starting temperature 3400 to 3900 K) at 76 to 85 K/ps, with its pressure corrected to DFT's, to 45% of their starting temperature, and then to 300 K in a few ps. VASP, in r²SCAN+rVV10 without spin, then relaxed each glass's atoms and volume at 0 K. Springs kept the hot anions from pairing. So fast a quench leaves more disorder than a real glass has, and the composition may really crystallise or unmix.", "cell": "Number 3 of 5. One cell's values scatter about the glass's.", "atoms_in_the_cell": {"Al": 5, "Ge": 8, "In": 21, "O": 60, "Zn": 5}, "structure": {"method": "A learned potential's quench, last relaxed in r²SCAN+rVV10 by our DFT code.", "cubic_cell_side_angstrom": 11.015, "positions_angstrom": {"Al": [[7.83, 6.41, 3.62], [9.38, 1.52, 7.78], [1.04, 8.96, 1.19], [5.09, 0.59, 1.1], [5.18, 5.1, 7.98]], "Ge": [[9.98, 4.71, 7.78], [10.7, 3.2, 2.14], [5.46, 8.25, 8.71], [6.41, 3.92, 5.16], [7.41, 10.29, 10.92], [10.71, 6.16, 1.54], [9.62, 10.81, 4.84], [8.16, 9.35, 8.33]], "In": [[4.42, 5.65, 3.78], [1.11, 9.78, 6.52], [0.11, 7.74, 9.1], [5.59, 7.89, 1.06], [7.63, 2.29, 1.57], [8.39, 5.49, 10.75], [7.02, 0.97, 6.21], [0.21, 2.33, 5.34], [6.77, 2.62, 9.54], [3.11, 7.3, 6.4], [6.54, 8.73, 4.76], [3.6, 2.28, 9.97], [3.2, 2.25, 6.2], [2.07, 4.58, 8.57], [9.97, 0.43, 11.01], [8.79, 8.19, 1.5], [4.19, 2.38, 3.12], [7.7, 6.51, 7.11], [2.82, 9.4, 9.61], [3.4, 8.4, 3.6], [1.66, 0.52, 2.51]], "O": [[7.06, 7.8, 2.81], [3.98, 8.71, 7.84], [0.26, 5.5, 8.72], [9.24, 7.93, 7.99], [4.95, 0.96, 6.39], [6.39, 4.87, 6.65], [6.79, 8.56, 7.23], [8.94, 9.66, 9.98], [1.3, 2.59, 1.92], [7.87, 10.54, 4.72], [0.91, 9.7, 8.59], [7.75, 2.26, 7.81], [2.78, 9.27, 5.43], [9.6, 1.9, 1.68], [8.12, 7.28, 5.14], [9.62, 5.63, 6.34], [1.38, 0.85, 6.56], [4.98, 7.22, 5.16], [2.94, 1.19, 4.27], [7.34, 3.8, 0.19], [10.42, 1.24, 9.18], [2.53, 6.45, 4.52], [5.04, 9.8, 3.85], [1.77, 3.68, 5.53], [6.61, 9.6, 9.36], [9.13, 6.16, 2.48], [8.51, 10.2, 1.36], [4.52, 8.2, 10.26], [7.38, 2.55, 4.87], [5.11, 3.65, 8.9], [3.49, 1.05, 1.54], [5.35, 1.48, 10.61], [7.84, 1.02, 10.73], [10.6, 3.76, 3.81], [8.4, 10.87, 7.56], [10.06, 6.78, 10.94], [1.51, 8.14, 10.71], [10.89, 0.58, 3.86], [9.61, 1.17, 5.99], [2.53, 2.64, 8.14], [3.9, 4.23, 2.37], [8.5, 5.04, 8.7], [1.21, 5.61, 2.23], [2.74, 0.41, 9.7], [10.85, 7.98, 2.02], [10.38, 9.33, 5.42], [3.55, 5.62, 7.59], [2.25, 9.48, 2.33], [10.25, 4.43, 0.94], [1.0, 7.57, 6.98], [5.89, 10.05, 0.85], [7.38, 7.29, 0.16], [2.57, 4.01, 10.48], [4.67, 3.61, 4.95], [10.39, 3.09, 7.37], [5.97, 1.52, 2.36], [6.69, 5.07, 3.83], [0.54, 10.62, 0.9], [4.2, 7.07, 2.22], [6.03, 6.54, 8.61]], "Zn": [[1.3, 4.99, 4.18], [4.07, 10.75, 5.19], [10.23, 7.47, 6.04], [1.24, 0.93, 8.57], [2.35, 4.36, 1.27]]}}, "density": {"method": "The volume that VASP's r²SCAN+rVV10 gave after the learned potential's quench.", "known_error": "It was 4% from the measured density (root mean square) in 45 oxide glasses and dense films.", "g_per_cm3": 5.48}, "thermal_conductivity": {"method": "Calculated by the harmonic theory of Allen and Feldman, in r²SCAN+rVV10 without spin, by our plane-wave PAW DFT code. That relaxed the cell's atoms again at its volume, to 0.003 eV/Å, and found its force constants by perturbation theory, at 500 eV and Γ. They were interpolated to 4×4×4 wavevectors, with the long-ranged forces of the Born charges. A mode's diffusivity sums its couplings to the others by the heat flux, and we gave that sum's delta function a Gaussian's standard deviation of 1.1 meV, which is four spacings of the lower half of the modes. The modes have Bose–Einstein statistics, and the structure is frozen at every temperature. Anharmonicity, the long free paths of sound waves, any electrons' heat and a film's interfaces are left out.", "known_error": "It usually reads low, and it failed its check on films. For about 55 bulk oxide glasses at room temperature, it gave a median 0.8 of the measured value, and 0.65 to 1.1 for eight in ten. About a quarter of those were measured as diffusivities, which we multiplied by our own heat capacities. For 19 oxide and nitride films the median was 0.8 too, but that range was 0.5 to 1.6, and it predicted the changes between one laboratory's films no better than assuming none. In–Zn and In–Ga–Zn oxides read 0.45 to 0.75, and no oxide of Hf or Zr could be checked. Other temperatures are nearly unchecked, and the cold values can be much lower still, as Si₃N₄'s was at 100 K.", "at_300_k_w_per_m_k": 0.61, "along_x_y_and_z_at_300_k_w_per_m_k": [0.614, 0.69, 0.526], "by_temperature_w_per_m_k": {"100 K": 0.349, "150 K": 0.454, "200 K": 0.526, "250 K": 0.575, "300 K": 0.61, "400 K": 0.653, "500 K": 0.677, "600 K": 0.691}}, "dielectric_response": {"method": "Perturbation theory in r²SCAN+rVV10 by our DFT code, on a shifted 2×2×2 mesh, with the ions' part from the harmonic modes at Γ. One soft mode can dominate that part in a cell.", "known_error": "These weren't themselves checked against measurements. In 356 oxide cells both constants were a median 2% above those of a method in VASP, whose static constant erred by about 25% against measured oxides. That one was 1.6 to 1.8 times too high for five of nine films with much La or Zr, and only 0.4 to 0.6 of the four highest measured constants, those of Nb₂O₅, SrTa₂O₆, LaLuO₃ and a bismuth borate.", "electronic_dielectric_constant": 3.73, "static_dielectric_constant": 10.4, "mean_born_charges_e": {"Al": 2.75, "Ge": 3.35, "In": 3.18, "O": -1.96, "Zn": 2.1}}, "notes_on_the_results": {"remarks": ["One melt gave no relaxation. The relaxation stalled."]}, "run_times": ["r²SCAN+rVV10 relaxation, perturbation theory with a field and Allen–Feldman sums in our DFT code (99 atoms): 700 s on 16 vCPUs (AMD EPYC)."]}